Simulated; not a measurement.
{"formula": "La2MoN3", "space_group": "Immm", "property": "relaxed structure and formation energy", "method": {"name": "r²SCAN", "program": "dft", "known_error": "On compounds other than oxides and halides in our tests, it missed measured formation enthalpies by 0.06 eV per atom and volumes by 1.6% on average. Its competing phases and elements may have used any of our builds. Put on one zero, their energies agreed within 0.13 meV per atom in nine of ten, but about one magnetic run in fifty ended in another state."}, "notes": ["A learned potential took the relaxation's first steps, and DFT finished it. No distortion of lower symmetry was looked for, except any that an order of spins or orbitals brings, so the crystal may be unstable against one.", "The hull is built from a list of measured and predicted phases of these elements, in the same method. Most of those were relaxed by a learned potential and then loosely by DFT, which in a few left the potential's cell as it was.", "In our tests the cohesive energies of 22 transition metals missed by 0.4 eV per atom on average, and a compound carries its elements' errors in proportion.", "The states at the Fermi level are averaged over about 0.1 eV.", "A label such as N1 counts that element's sites, in the structure's order.", "The formation energy is relative to double hcp La, bcc Mo and N₂ molecules.", "Our list of phases has no other structure of this formula, so none was compared."], "values": {"formation_energy_eV_per_atom": -1.27, "energy_above_hull_meV_per_atom": 39, "cohesive_energy_eV_per_atom": 5.91, "band_gap_eV": 0.0, "states_at_fermi_level_per_eV_per_atom": 0.45, "unenhanced_sommerfeld_coefficient_mJ_per_K2_per_mol_of_atoms": 1.06, "density_g_per_cm3": 7.26, "volume_Å3_per_atom": 15.85, "magnetic_order": "none", "dimensions_of_bonding": 3, "is_polar": false, "nearest_neighbours_Å": {"Mo–N": 2.01, "La–N": 2.59}, "neighbours": {"La": "7 N (1 at 2.59, 2 at 2.63 and 4 at 2.71 Å), 4 Mo at 3.31 Å and 9 La at 3.63 to 4.02 Å", "Mo": "4 N (2 at 2.01 and 2 at 2.02 Å) and 8 La at 3.31 Å", "N1": "2 Mo at 2.01 Å (180° apart) and 4 La at 2.63 Å", "N2": "1 Mo at 2.02 Å and 5 La (1 at 2.59 and 4 at 2.71 Å)"}, "shortest_distances_of_other_pairs_Å": {"Mo–Mo": 3.63}, "lowest_mixture_of_other_formulas": [{"formula": "La2MoN4", "space_group": "P2_1/c", "share_of_atoms": 0.583, "formation_energy_eV_per_atom": -1.37, "structure_is_by_analogy": true}, {"formula": "LaN", "space_group": "I4mm", "share_of_atoms": 0.333, "formation_energy_eV_per_atom": -1.531, "structure_is_from": "our own calculations"}, {"formula": "Mo", "share_of_atoms": 0.083}], "energy_above_that_mixture_meV_per_atom": 39}, "structure": {"cell": {"a": 3.629, "b": 4.018, "c": 13.043}, "sites": [["La", "4i", 0, 0, 0.3538], ["Mo", "2a", 0, 0, 0], ["N", "2d", 0.5, 0, 0.5], ["N", "4i", 0, 0, 0.1552]], "relaxed_in": "r²SCAN", "before_relaxation": {"source": "a calculated one from the Alexandria database", "space_group": "Immm", "cell": {"a": 3.626, "b": 4.05, "c": 13.043}, "sites": [["La", "4i", 0, 0, 0.3542], ["Mo", "2a", 0, 0, 0], ["N", "2d", 0.5, 0, 0.5], ["N", "4i", 0, 0, 0.1559]]}}, "notes_on_the_results": {"notes": ["Through its 7 N, La shares faces with 2 La, edges with 7 La and 4 Mo, and corners with 6 La and 1 Mo. Through its 4 N, Mo shares edges with 8 La, and corners with 2 La and 2 Mo (Mo–N–Mo 180°).", "The LaN in the mixture lies 12 meV per atom below a measured form, which is in space group Fm-3m (COD 1537959).", "The relaxed crystal is itself among the listed phases, one from Alexandria.", "No lower state came from starting with parallel or opposed spins. The first, coarse run had moments, which died in the relaxation."]}, "run_times": {"relaxation_and_ground_state": ["The learned potential PET-MAD, first guess at the structure, which DFT may not use (6 atoms): 13 s on 4 vCPUs (Intel Xeon).", "r²SCAN single point, 13 runs: from 6 s (6 atoms, 392 k-points, spin-polarised, light settings) to 56 s (12 atoms, 240 k-points, spin-polarised, light settings) on 4 vCPUs, summing to 3.4 min.", "r²SCAN relaxation, 3 runs (6 atoms): from 38 s (972 k-points, 5 steps) to 57 s (392 k-points, spin-polarised, 7 steps) on 4 vCPUs, summing to 2.3 min.", "r²SCAN single point with band energies (6 atoms, 480 k-points, bands at 363 k-points): 10 s on 4 vCPUs (AMD EPYC 9R45).", "Together these used 24 vCPU-minutes."]}}